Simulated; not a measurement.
{"property": "capture of carriers at a defect's level", "host": "β-Si₃N₄", "formula": "Si3N4", "space_group": "P6_3/m", "defect": "C on a site of Si next to a vacancy of N", "symbol": "C_Si–v_N", "level": "(+2/+1)", "lies_on": "site 1 of N's 2 kinds (3 Si at a mean 1.73 Å in the crystal)", "series": ["Capture at the levels of C_Si–v_N in β-Si₃N₄", "Capture at the (+2/+1) level of C_Si in β-Si₃N₄, alone and with a neighbouring defect", "Capture at the (+2/+1) level of v_N in β-Si₃N₄, alone and with a neighbouring defect"], "method": "Every value is calculated by DFT, and not measured, in our plane-wave PAW DFT code. Each is under its method's name: the screened hybrid HSE06; DD-r²SCAN, which is r²SCAN with a share of 1/ε∞ = 0.248 of unscreened exact exchange; the middle-range hybrid HISS; or plain r²SCAN, whose gap is too narrow. The cell has 168 sites, on r²SCAN's lattice, with one mean-value k-point and smooth cutoffs centred on 480 eV (HSE06 and HISS) and 510 eV (DD-r²SCAN and r²SCAN). Each charge's start came from a search of many sites, shapes and spins in r²SCAN and HSE06, on an earlier build. HSE06 relaxed those starts. To find two states that a downhill path joins, one charge's structure is then given the other charge and relaxed. Each method relaxed both states at those spins, and followed each along the line through the minima, with closed shells kept unpolarised. Lower electronic states were searched for at both minima's structures, and not at the other points. The points take a looser SCF tolerance than the default, which moved a test's energy by under 0.2 meV. Where the carrier leaves its orbital on the defect, the difference of the two curves is extended as a straight line. Levels have Kumagai and Oba's correction (Phys. Rev. B 89, 195205), and count from that method's own band edges. The ions beyond the cell are added, as a second vibration that a point charge displaces, to the relaxation energies, Huang–Rhys factors, light, barriers and cross-sections. Cross-sections follow Alkauskas, Yan and Van de Walle (Phys. Rev. B 90, 075202), on each method's anharmonic curves. All take HSE06's electron–phonon coupling with the bands within 26 meV of the edge, uncorrected for the cell's charge, and a point charge's Sommerfeld factor at HSE06's harmonic mean mass. That analysis is by our own code. There is no spin–orbit coupling, dispersion term, vibrational entropy or narrowing of the gap by vibrations.", "lab_check": {"result": "This kind missed most of the marks that were set before it was compared with measurements. Only its levels passed. The figures are HSE06's, mostly for Si, Ge and GaN, and no gate oxide or silicon nitride was checked.", "levels": "Passed in HSE06 and DD-r²SCAN, and missed in the other two. 55 of 57 were found, and missed by 0.13 eV on average (10% of the gap), and by up to 0.67. DD-r²SCAN's missed by 0.13, HISS's by 0.18 and r²SCAN's by 0.28. Differences within a host missed by 0.14 eV, which is 90% of their mean size, though those over 0.2 eV had the right sign in 93% of pairs. The only three in oxides (Ga₂O₃ and ZnO) were all about 0.4 eV too shallow (34 to 71% of their depth). HSE06's gaps of GaN and AlN are 8% too narrow, and the other hybrids' 5 to 16% too wide. Oxides' gaps may be further off.", "relaxation_energies": "Missed. 20 were too large by 0.17 eV on average (53% of the measured mean), as an offset and not a factor, and the other hybrids' were larger still. In GaN about 0.07 eV of that comes from how the measured ones are defined. Changes within a host were good to 28%, and those over 0.1 eV had the right sign in 96% of pairs. Ten phonon energies were 37% too low, largely as they leave out the ions beyond the cell.", "light": "Missed. All 16 energies were too low, by 0.45 eV on average (17%; DD-r²SCAN's missed by 12% and HISS's by 11%) and by up to 1.3 in ZnO, though changes over 0.2 eV within a host all had the right sign. Ten widths in GaN were within 11% on average, but their order was unreliable.", "cross_sections": "Missed badly. 30 of 44 got a value. The 16 that release under three times their relaxation energy were off by a median factor of 10, and by up to 10⁵. The other 14 were off by a median factor of about 6,000, and by up to 10¹⁰ or more, nearly all too low, as were all 7 at attractive centres.", "barriers": "Missed. The cross-sections' own had a value for only 11, which missed by 0.02 eV on average, or as much as their size. Of the 16 classical barriers on the curves, 8 were under 0.1 eV, and the rest were 0.12 to 2.3 eV. So a high barrier or a small cross-section here doesn't show that the real capture is slow."}, "known_error": "A random sample, of 69 levels of 25 defects, was repeated in HSE06 in a cell about twice as large, at one k-point. In gaps over 2 eV the levels moved by 0.3% of the gap on average, the relaxation energies by 1.5% of their mean and the barriers by 5% of theirs. In narrower gaps those were 1.3%, 7% and 27%, the last mostly in a few cases. Cross-sections typically moved under twofold, but at worst by over 10⁵ (in Ge). By the later, fuller set of those repeats, about one in nine distances between the minima, and one in seven Huang–Rhys factors, moved by 10% or more. Searching 26 crossings in all coordinates changed their barriers by about 20% of their mean, and lowered 5 by over 0.1 eV. In a small cell, VASP's HSE06 repeated 172 sums of the two relaxation energies to 0.3% of their mean in the wider gaps, and to 0.5% in the narrower. In one more it ended in another electronic state, and was 55% higher. A barrier that rests on an extended curve is rough. Searching 61 defects again, with three times the random moves, found a lower state at 7 of their 183 stable charges (4%).", "definitions": "Q is the mass-weighted distance along the straight line from the higher charge's minimum (x = 0) to the lower's (x = 1). A charge's relaxation energy is its energy at the other's structure above its own minimum. Its phonon energy is from the cell's curvature along Q about that minimum, and its Huang–Rhys factor counts the phonons in its relaxation. A barrier on the curves is the least classical energy at which the two states meet, with the carrier at its band's edge. Tunnelling or a crossing off the line can make a real activation energy far lower, and a repulsive centre's field adds to it. Marcus's is (released − λ)²/4λ, for the mean relaxation energy λ, where the two are within twofold. A capture is inverted if it releases more than the final charge's relaxation energy. Light's energies are vertical ones, between the level and that band's edge. They're given where they lie in the gap and both charges keep the carrier on the defect, and don't show that it glows. A width is at half height, for a Gaussian. It takes one vibration along the line for all those in the cell, and so is narrower than they would give wherever soft and stiff ones both take part. A cross-section is for direct capture by many phonons alone, into one final structure, and is the coefficient over √(3kT/m), with the density-of-states mass. It leaves out capture through excited or hydrogen-like states, other vibrations, Auger capture and light, so a real one can be far larger. The carrier is taken to be in its band, though many oxides trap holes by themselves. A host's atom between the sites, with an empty site beside it, has sometimes just swung aside by about 1 Å, with its bonds whole. A small v is a vacancy.", "notes_with_values_in_HSE06_unless_they_name_another_method": ["Some of these results are doubtful; see the notes after them."], "band_gap_eV": {"HSE06": 5.77, "DD-r²SCAN": 6.95, "HISS": 6.62, "r²SCAN": 4.99}, "level_above_valence_band_eV": {"HSE06": 0.36, "DD-r²SCAN": 1.04, "HISS": 0.94, "r²SCAN": -0.17}, "distance_between_the_minima_u½Å": {"HSE06": 2.81, "DD-r²SCAN": 2.85, "HISS": 2.89, "r²SCAN": 2.76}, "longest_move_of_an_atom_Å": {"HSE06": 0.35, "DD-r²SCAN": 0.35, "HISS": 0.36, "r²SCAN": 0.34}, "part_of_each_relaxation_energy_from_ions_beyond_the_cell_eV": 0.21, "states": [{"charge": 2, "net_spin_μB": 1, "structure_in_HSE06": "One C lies 0.68 Å from a 4-fold site of Si, with 3 N at 1.37 to 1.39 Å. A 3-fold site of N is empty, 2.40 Å from the C.", "relaxation_is_a_rough_one_from_an_extended_curve_in": "HSE06 and r²SCAN", "relaxation_energy_eV": {"HSE06": 1.35, "DD-r²SCAN": 1.49, "HISS": 1.58, "r²SCAN": 1.3}, "phonon_energy_meV": {"HSE06": 34, "DD-r²SCAN": 35, "HISS": 36, "r²SCAN": 33}, "Huang_Rhys_factor": {"HSE06": 35.0, "DD-r²SCAN": 38.0, "HISS": 40.0, "r²SCAN": 34.0}}, {"charge": 1, "net_spin_μB": 0, "structure_in_HSE06": "One C lies 0.69 Å from a 4-fold site of Si, with 3 N at 1.37 to 1.40 Å.", "relaxation_energy_eV": {"HSE06": 1.72, "DD-r²SCAN": 1.79, "HISS": 1.86, "r²SCAN": 1.63}, "phonon_energy_meV": {"HSE06": 47, "DD-r²SCAN": 47, "HISS": 48, "r²SCAN": 46}, "Huang_Rhys_factor": {"HSE06": 34.0, "DD-r²SCAN": 35.0, "HISS": 36.0, "r²SCAN": 32.0}}], "electron_capture": {"reaction": "C_Si–v_N(+2) + e⁻ → C_Si–v_N(+1)", "centre": "attractive", "energy_released_eV": {"HSE06": 5.4, "DD-r²SCAN": 5.92, "HISS": 5.69, "r²SCAN": 5.15}, "barrier_rests_on_an_extended_curve_in": "HSE06, DD-r²SCAN, HISS and r²SCAN", "barrier_on_the_curves_eV": {"HSE06": "over 2.5", "DD-r²SCAN": "over 2.5", "r²SCAN": "over 2.5"}, "Marcus's_barrier_eV": {"HSE06": 2.43, "DD-r²SCAN": "over 2.5", "HISS": 2.28, "r²SCAN": 2.33}, "emitted_light_eV": {"HSE06": 3.68, "DD-r²SCAN": 4.12, "HISS": 3.83, "r²SCAN": 3.52}, "its_width_at_0_K_eV": {"HSE06": 0.67, "DD-r²SCAN": 0.67, "HISS": 0.68, "r²SCAN": 0.65}, "doubts_on_the_cross_section": "In HSE06 the capture releases over three times its relaxation energy, where one vibration gives far too little, and other routes usually take over. An attractive centre often captures much faster through its hydrogen-like states.", "direct_multiphonon_cross_section_at_300_K_cm²": {"HSE06": "under 1e-24", "DD-r²SCAN": "under 1e-24", "HISS": "under 1e-24", "r²SCAN": "under 1e-24"}, "in_HSE06": {"coupling_eV_per_u½Å": 0.022, "coupling_taken_at": "C_Si–v_N(+2)", "Sommerfeld_factor_at_300_K": 29.0}}, "hole_capture": {"reaction": "C_Si–v_N(+1) + h⁺ → C_Si–v_N(+2)", "centre": "repulsive", "energy_released_eV": {"HSE06": 0.36, "DD-r²SCAN": 1.04, "HISS": 0.94, "r²SCAN": -0.17}, "barrier_on_the_curves_eV": {"DD-r²SCAN": 0.05, "HISS": 0.09}, "Marcus's_barrier_eV": {"HSE06": 0.22, "DD-r²SCAN": 0.06, "HISS": 0.09, "r²SCAN": 0.45}, "absorbed_light_that_frees_the_carrier_eV": {"HSE06": 2.08, "DD-r²SCAN": 2.83, "HISS": 2.8, "r²SCAN": 1.47}, "direct_multiphonon_cross_section_at_300_K_cm²": {"HSE06": 5.7e-23, "DD-r²SCAN": 3.8e-20, "HISS": 1e-20, "r²SCAN": "under 1e-24"}, "its_range_among_the_hybrids_in_decades": 2.8, "in_HSE06": {"coupling_eV_per_u½Å": 0.0077, "coupling_taken_at": "C_Si–v_N(+2)", "Sommerfeld_factor_at_300_K": 0.00019, "coefficient_at_300_K_cm³_per_s": 6.6e-16, "cross_section_cm²": {"150 K": "under 1e-24", "450 K": 1.3e-21}, "its_activation_energy_near_300_K_eV": 0.22}}, "agreement_between_methods": {"the_level_lies": {"in the gap's lower half": "HSE06, DD-r²SCAN and HISS", "outside the gap": "r²SCAN"}, "the_lower_barrier_on_the_curves_is": {"the hole's": "HSE06, DD-r²SCAN, HISS and r²SCAN"}, "the_electron's_capture_is": {"inverted": "HSE06, DD-r²SCAN, HISS and r²SCAN"}, "the_hole's_capture_is": {"not inverted": "HSE06, DD-r²SCAN, HISS and r²SCAN"}, "range_of_λ_among_the_hybrids_as_percent_of_its_mean": 11}, "atoms_in_HSE06": {"orbital_that_takes_the_carrier": "By Löwdin's projections at x = 0.5 and one k-point, which can make like atoms differ, it has 28% on Si1 (mostly p), 27% on Si2 (mostly p) and 10% on N7 (mostly p), and 4% on the half of the atoms that is furthest from the defect.", "bonds_and_near_distances_that_change_most_Å_from_+2_to_+1": ["Si2–Si1 3.226 → 2.600", "Si2–C1 3.797 → 3.569", "Si1–C1 3.705 → 3.491", "N4–Si2 1.700 → 1.789", "N6–Si1 1.698 → 1.764", "N5–Si1 1.699 → 1.764", "N9–Si2 1.696 → 1.756", "N8–Si2 1.695 → 1.755", "N7–Si1 1.687 → 1.739"], "shortest_distances_between_a_vacancy's_neighbours_Å": ["Si–Si 3.23 → 2.60 (3.00 in the perfect crystal)", "Si–C 3.70 → 3.49 (3.00 in the perfect crystal)", "Si–C 3.80 → 3.57 (3.00 in the perfect crystal)"], "columns": "atom | place at x = 0, in Å from the defect's middle | move to x = 1, in Å | moments at x = 0 and 1, in μB | Bader charges likewise", "nearest_atoms": ["C1 | -0.09 -1.20 0.00 | 0.00 0.00 0.00 | 0.01 0.00 | 1.43 1.43", "N1 | 1.28 -1.27 0.00 | 0.00 -0.01 0.00 | 0.01 0.00 | -1.84 -1.84", "N2 | -0.77 -1.18 1.22 | 0.00 0.00 0.00 | 0.00 0.00 | -1.81 -1.81", "N3 | -0.77 -1.18 -1.22 | 0.00 0.00 0.00 | 0.00 0.00 | -1.81 -1.81", "Si1 | 1.80 1.99 0.00 | -0.31 -0.08 0.00 | 0.28 0.00 | 2.71 2.37", "Si2 | -1.40 2.36 0.00 | 0.32 -0.14 0.00 | 0.28 0.00 | 2.73 2.38", "N4 | -2.65 1.21 0.00 | 0.10 -0.01 0.00 | 0.04 0.00 | -2.37 -2.36", "N5 | 2.50 1.42 1.44 | -0.09 -0.03 -0.03 | 0.03 0.00 | -2.38 -2.38", "N6 | 2.50 1.42 -1.44 | -0.09 -0.03 0.03 | 0.03 0.00 | -2.38 -2.38", "N7 | 1.51 3.65 -0.01 | 0.02 0.00 0.00 | 0.08 0.00 | -2.38 -2.39", "N8 | -1.33 3.22 -1.46 | 0.06 -0.03 0.01 | 0.04 0.00 | -2.38 -2.38", "N9 | -1.33 3.22 1.46 | 0.06 -0.03 -0.01 | 0.04 0.00 | -2.38 -2.38"]}, "curves_in_HSE06": {"columns": "x | Q in u½Å | the cell's energy in eV above its own minimum, of C_Si–v_N(+2) | of C_Si–v_N(+1). Brackets mark a point that the curve leaves out, as one charge's electrons are changing their state there or before it, and a dash one that wasn't obtained.", "points": ["-1.74 | -4.87 | 2.222 | (6.261)", "-1.20 | -3.37 | 1.362 | (5.009)", "-0.76 | -2.14 | 0.583 | 3.741", "-0.35 | -0.99 | 0.132 | 2.511", "0.00 | 0.00 | 0.000 | 1.514", "0.25 | 0.70 | 0.069 | 0.914", "0.50 | 1.40 | 0.280 | 0.438", "0.75 | 2.10 | 0.629 | 0.119", "1.00 | 2.81 | (0.965) | 0.000", "1.28 | 3.58 | (1.133) | 0.178", "1.50 | 4.21 | (1.581) | 0.636", "1.71 | 4.81 | (2.379) | 1.444", "1.91 | 5.37 | (3.582) | 2.656"]}, "host_crystal": {"primitive_cell_Å": ["0.0000 0.0000 -2.9061", "3.8027 -6.5865 0.0000", "-7.6055 0.0000 0.0000"], "supercell_matrix": [[0, 2, 1], [0, 1, -1], [-4, -1, 0]], "nearest_image_Å": 13.2, "means_over_directions_in_r²SCAN": {"optical_permittivity": 4.02, "static_permittivity": 7.75, "mean_longitudinal_optical_phonon_meV": 130}, "masses_of_one_band_and_valley_in_HSE06": {"electron": {"density_of_states": 0.71, "harmonic_mean": 0.47}, "hole": {"density_of_states": 1.0, "harmonic_mean": 0.96}}}, "notes_on_the_results": {"notes_with_values_in_HSE06_unless_they_name_another_method": ["C_Si–v_N(+2) is never the lowest charge (a negative U), by at least 0.44 eV: +3 and +1 are equal at 0.80 eV from the valence band's edge.", "In r²SCAN the level lies outside the gap, so one of the two charges would give up its carrier to a band."]}, "run_times": ["HSE06 relaxation and search for lower electronic states in our DFT code, 3 runs (167 atoms): 16 to 17 s each on one H100.", "HSE06 in our DFT code: both charges' relaxations, the points of both curves, and the searches for lower electronic states (167 atoms): 132 s on one H100.", "HSE06 relaxation of the perfect supercell, and band edges in the primitive cell, in our DFT code (168 atoms): 27 s on one H200.", "HSE06 electron–phonon couplings with the band edges in our DFT code (167 atoms): 69 s on one H100.", "DD-r²SCAN in our DFT code: both charges' relaxations, the points of both curves, and the searches for lower electronic states (167 atoms): 218 s on one H100.", "DD-r²SCAN relaxation of the perfect supercell, and band edges in the primitive cell, in our DFT code (168 atoms): 17 s on one H200.", "HISS in our DFT code: both charges' relaxations, the points of both curves, and the searches for lower electronic states (167 atoms): 182 s on one H100.", "HISS relaxation of the perfect supercell, and band edges in the primitive cell, in our DFT code (168 atoms): 37 s on one H200.", "r²SCAN in our DFT code: both charges' relaxations, the points of both curves, and the searches for lower electronic states (167 atoms): 607 s on 32 vCPUs (AMD EPYC 9755).", "r²SCAN relaxation of the perfect supercell, and band edges in the primitive cell, in our DFT code (168 atoms): 12 s on 32 vCPUs (AMD EPYC)."]}